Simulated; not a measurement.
{"formula": "K3Cu3Th2S7", "space_group": "Cmcm", "property": "relaxed structure and ground state", "method": {"name": "r²SCAN", "program": "VASP 6.6.1", "in_general": "The crystal is relaxed with density functional theory in VASP, a plane-wave PAW code, using r²SCAN, a meta-GGA functional, with spin. DFT starts from a learned potential's guess (PET-MAD or PET-OMat) where that lies near the starting structure, and from the starting structure too where the guess goes far. A few collinear magnetic orders are tried wherever a moment survives, and the relaxation keeps the starting symmetry unless such an order lowers it. All this is at 0 K, for perfectly ordered crystals, without zero-point energy, spin–orbit coupling, a Hubbard U or long-range dispersion forces. VASP gives the energies, forces and stresses, and our own optimiser moves the atoms and the cell, with the stress corrected for the finite cutoff.", "caveats": ["Its structure was published in Pbcn, which lies within 0.1 Å of Cmcm, the group used here."]}, "notes": ["Thorium has no stable isotope, so this crystal is radioactive."], "values": {"volume_Å3_per_atom": 23.67, "density_g_per_cm3": 4.66, "formation_energy_eV_per_atom": -1.54, "cohesive_energy_eV_per_atom": 4.65, "band_gap_eV": 1.61, "least_direct_gap_eV": 1.61, "magnetic_order": "none"}, "structure": {"cell": {"a": 4.057, "b": 14.174, "c": 24.694}, "sites": [["K", "4c", 0, 0.0688, 0.25], ["K", "8f", 0, 0.4542, 0.5619], ["Cu", "4c", 0, 0.3411, 0.25], ["Cu", "8f", 0, 0.2623, 0.0371], ["Th", "8f", 0, 0.1908, 0.6418], ["S", "4c", 0, 0.7492, 0.25], ["S", "8f", 0, 0.1428, 0.532], ["S", "8f", 0, 0.1816, 0.1195], ["S", "8f", 0, 0.4342, 0.1728]], "relaxed_in": "r²SCAN", "starting_structure": "a calculated one from the Materials Project", "before_relaxation": {"space_group": "Cmcm", "cell": {"a": 4.068, "b": 14.262, "c": 24.76}, "sites": [["K", "4c", 0, 0.0692, 0.25], ["K", "8f", 0, 0.4539, 0.5622], ["Cu", "4c", 0, 0.3406, 0.25], ["Cu", "8f", 0, 0.2633, 0.0376], ["Th", "8f", 0, 0.1908, 0.6419], ["S", "4c", 0, 0.7488, 0.25], ["S", "8f", 0, 0.1426, 0.5326], ["S", "8f", 0, 0.1825, 0.12], ["S", "8f", 0, 0.4334, 0.1726]]}}, "measured": ["Measured at an unlisted temperature, in space group Pbcn: a = 4.051 Å, b = 14.023 Å and c = 24.633 Å (Selby et al., Inorganic Chemistry, 2005; COD 4309517). The relaxed volume is 1.5% larger. The relaxed crystal is more symmetric than the measured one: its cell's shape differs by strains of up to 0.6%, and its atoms are displaced by up to 0.07 Å. The measured crystal has twice as many atoms in its primitive cell."], "notes_on_the_results": {"notes": ["Relaxed K₃Cu₃Th₂S₇: space group Cmcm, 30 atoms in the primitive cell, 23.67 Å³ per atom, 4.66 g/cm³", "Neighbours: K1 has 8 S (2 at 3.26, 4 at 3.37 and 2 at 3.60 Å). K2 has 7 S at 3.14 to 3.44 Å and 1 K at 3.32 Å. Cu1 has 4 S (2 at 2.32 and 2 at 2.41 Å) and 4 Th at 3.39 Å [CuS₄ tetrahedron, angles 108 to 115°]. Cu2 has 4 S (1 at 2.34, 1 at 2.40 and 2 at 2.44 Å), 2 Cu at 2.75 Å and 2 Th at 3.35 Å [CuS₄ tetrahedron, angles 106 to 113°]. Th has 6 S at 2.77 to 2.81 Å and 4 Cu (2 at 3.35 and 2 at 3.39 Å) [ThS₆ octahedron, angles 86 to 96°]. S1 has 2 Cu at 2.41 Å (115° apart), 2 Th at 2.81 Å and 2 K at 3.26 Å. S2 has 3 Cu (1 at 2.40 and 2 at 2.44 Å), 1 Th at 2.79 Å and 4 K (2 at 3.37 and 2 at 3.44 Å). S3 has 1 Cu at 2.34 Å, 2 Th at 2.77 Å and 3 K (2 at 3.14 and 1 at 3.60 Å). S4 has 1 Cu at 2.32 Å, 2 Th at 2.80 Å and 3 K (1 at 3.16 and 2 at 3.37 Å). The shortest K–Cu distance is 3.66 Å.", "Formation energy: −1.540 eV per atom, from bcc K (space group Im-3m), fcc Cu (space group Fm-3m), fcc Th (space group Fm-3m) and orthorhombic S₈ (space group Fddd).", "Magnetism: no moments survive from a start with parallel spins.", "Band gap (r²SCAN): 1.61 eV, direct, at the zone-boundary point k = (0, 1, 0). Here k is in the reciprocal axes of the conventional cell."]}, "run_times": {"this_calculation": ["The learned potential PET-MAD, first guess at the structure, which DFT may not use (30 atoms): 20 s on 4 vCPUs (AMD EPYC).", "VASP, r²SCAN single point (30 atoms, 12 k-points, spin-polarised, light settings): 48 min on 4 vCPUs (AMD EPYC).", "VASP, r²SCAN single point (30 atoms, 40 k-points): 20 min on 16 vCPUs (AMD EPYC).", "The learned potential PET-OMat, finite-difference Hessian to precondition DFT's relaxation (30 atoms): 11 s on 4 vCPUs (Intel Xeon).", "VASP, r²SCAN relaxation (30 atoms, 12 k-points, 5 steps): 29 min on 16 vCPUs (AMD EPYC).", "VASP, r²SCAN single point with band energies (30 atoms, 20 k-points, bands at 59 k-points): 52 min on 16 vCPUs (AMD EPYC).", "Together these used 30 vCPU-hours."]}}